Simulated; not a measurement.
{"series": "Capture at the levels of Ta_Hf–v_Zr in Hf₀.₅Zr₀.₅O₂ in hafnia's polar orthorhombic form, with Hf and Zr in alternate (001) planes", "what_changes": "the charge", "about": "These values are gathered from the members' own records, and the series may have further members that aren't given here. A pair of members is compared in the methods that have both. The methods disagree on it if two put it in opposite orders, each by more than any stated margin, and it's otherwise too close to tell if one is within that margin. Signs are counted likewise. A percentage is null where the mean size is within the margin. Agreement between methods doesn't show that they're right.", "quantities": [{"quantity": "the level above the valence band, in eV", "methods_and_checks": ["DFT, in supercells of 120 to 224 sites, with the screened hybrid HSE06, r²SCAN with 1/ε∞ of exact exchange (DD-r²SCAN), the middle-range hybrid HISS and plain r²SCAN. Each has its own band edges and its own curves, along the line between the two charges' minima. A small v is a vacancy. HSE06's levels passed their lab check, missing 55 measured ones, mostly in Si, Ge and GaN, by 0.13 eV on average (10% of the gap), while HISS's and r²SCAN's failed it. HSE06's differences within a host missed by 0.14 eV, nearly their own mean size, its only three in oxides were about 0.4 eV too shallow, and no gate oxide or silicon nitride was checked."], "members": [{"member": "(0/-1)", "HSE06": 1.69, "DD-r²SCAN": 2.03, "HISS": 2.21, "r²SCAN": 0.92}, {"member": "(-1/-2)", "note": "-2 is never the stable charge. Its own record has further notes.", "HSE06": 2.07, "DD-r²SCAN": 2.17, "HISS": 2.56}, {"member": "(-2/-3)", "note": "-2 is never the stable charge. Its own record has further notes.", "HSE06": 1.57, "DD-r²SCAN": 2.01, "HISS": 2.2, "r²SCAN": 0.84}]}, {"quantity": "the mean of the two charges' relaxation energies, in eV", "methods_and_checks": ["DFT, in supercells of 120 to 224 sites, with the screened hybrid HSE06, r²SCAN with 1/ε∞ of exact exchange (DD-r²SCAN), the middle-range hybrid HISS and plain r²SCAN. Each has its own band edges and its own curves, along the line between the two charges' minima. A small v is a vacancy. These missed their lab check: 20 in HSE06, mostly in GaN, were too large by 0.17 eV on average (53% of their mean), as an offset and not a factor, though changes within a host were good to 28%."], "members": [{"member": "(0/-1)", "note": "r²SCAN's rests on an extended curve.", "HSE06": 1.54, "DD-r²SCAN": 1.59, "HISS": 1.68, "r²SCAN": 1.27}, {"member": "(-1/-2)", "note": "-2 is never the stable charge. Its own record has further notes. HSE06's and r²SCAN's rest on an extended curve.", "HSE06": 3.61, "DD-r²SCAN": 3.6, "HISS": 4.01, "r²SCAN": 2.97}, {"member": "(-2/-3)", "note": "-2 is never the stable charge. Its own record has further notes. r²SCAN's rests on an extended curve.", "HSE06": 1.54, "DD-r²SCAN": 1.62, "HISS": 1.74, "r²SCAN": 1.36}], "agreement": {"margin": 0.03, "all methods": {"on_each_member's_sign": {"disagree": 0}, "on_each_pair's_order": {"disagree": 0}}, "DD-r²SCAN against HSE06": {"on_each_member's_sign": {"disagree": 0}, "on_each_pair's_order": {"disagree": 0}, "mean_difference": 0.04, "mean_absolute_difference_as_percent_of_the_mean_size": 2.1, "mean_absolute_difference_in_changes_between_members_as_percent_of_their_mean_size": 4.3}, "HISS against HSE06": {"on_each_member's_sign": {"disagree": 0}, "on_each_pair's_order": {"disagree": 0}, "mean_difference": 0.247, "mean_absolute_difference_as_percent_of_the_mean_size": 11.1, "mean_absolute_difference_in_changes_between_members_as_percent_of_their_mean_size": 12.6}, "r²SCAN against HSE06": {"on_each_member's_sign": {"disagree": 0}, "on_each_pair's_order": {"disagree": 0}, "mean_difference": -0.363, "mean_absolute_difference_as_percent_of_the_mean_size": 16.3, "mean_absolute_difference_in_changes_between_members_as_percent_of_their_mean_size": 22.2}}}, {"quantity": "the classical barrier to capturing an electron, in eV, where the level is in the gap and the curves give one under 2.5", "methods_and_checks": ["DFT, in supercells of 120 to 224 sites, with the screened hybrid HSE06, r²SCAN with 1/ε∞ of exact exchange (DD-r²SCAN), the middle-range hybrid HISS and plain r²SCAN. Each has its own band edges and its own curves, along the line between the two charges' minima. A small v is a vacancy. These missed their lab check: half of 16 in HSE06 were 0.12 to 2.3 eV where the measured activation energy is under 0.09, so a high one doesn't show that the real capture is slow."], "members": [{"member": "(0/-1)"}, {"member": "(-1/-2)", "note": "-2 is never the stable charge. Its own record has further notes. HSE06's, DD-r²SCAN's, HISS's and r²SCAN's rest on an extended curve.", "HSE06": 0.08, "DD-r²SCAN": 0.02, "r²SCAN": 0.05}, {"member": "(-2/-3)", "note": "-2 is never the stable charge. Its own record has further notes."}]}, {"quantity": "the classical barrier to capturing a hole, in eV, where the level is in the gap and the curves give one under 2.5", "methods_and_checks": ["DFT, in supercells of 120 to 224 sites, with the screened hybrid HSE06, r²SCAN with 1/ε∞ of exact exchange (DD-r²SCAN), the middle-range hybrid HISS and plain r²SCAN. Each has its own band edges and its own curves, along the line between the two charges' minima. A small v is a vacancy. These missed their lab check: half of 16 in HSE06 were 0.12 to 2.3 eV where the measured activation energy is under 0.09, so a high one doesn't show that the real capture is slow."], "members": [{"member": "(0/-1)", "note": "HSE06's, DD-r²SCAN's, HISS's and r²SCAN's rest on an extended curve.", "HSE06": 0.01, "DD-r²SCAN": 0.05, "HISS": 0.05, "r²SCAN": 0.01}, {"member": "(-1/-2)", "note": "-2 is never the stable charge. Its own record has further notes. r²SCAN's rests on an extended curve."}, {"member": "(-2/-3)", "note": "-2 is never the stable charge. Its own record has further notes. HSE06's, DD-r²SCAN's, HISS's and r²SCAN's rest on an extended curve.", "HSE06": 0.0, "DD-r²SCAN": 0.03, "HISS": 0.05, "r²SCAN": 0.03}]}]}